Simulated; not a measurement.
{"formula": "Bi2(SeO3)2(SeO4)", "space_group": "C2/c", "property": "elastic stiffness", "method": {"name": "r²SCAN, from the stresses under strains of about 1% with the atoms relaxed, at 0 K", "program": "dft", "known_error": "In our tests of r²SCAN on semiconductors and insulators without moments, the bulk modulus was typically 6% from the measured one (167 crystals), and the shear modulus 4%, mostly too high (57)."}, "notes": ["The constants are the independent ones, in Voigt's notation, with x along a and y in the plane of a and b.", "The first three moduli are a polycrystal's, as Hill's means of Reuss's and Voigt's bounds, and they give the sound speeds and the Debye temperature. The hydrostatic bulk modulus is a single crystal's, in the limit of zero pressure. The minimum conductivity is Cahill's estimate of what vibrations alone would carry in the same solid fully disordered, at high temperature, and isn't the crystal's.", "An elastically stable crystal can still have unstable vibrations.", "The values leave out spin–orbit coupling.", "The remaining notes are on the crystal's structure and ground state.", "With spin–orbit coupling a gap in r²SCAN is usually too narrow, so it needn't be nearer the real one than the gap without."], "caution": "The crystal's structure or ground state is in some doubt; see the notes after the results.", "structure": {"cell": {"a": 16.002, "b": 7.569, "c": 8.092, "beta": 113.03}, "sites": [["Bi", "8f", 0.18, 0.1535, 0.1506], ["Se", "4e", 0, 0.8922, 0.25], ["Se", "8f", 0.1262, 0.4273, 0.4671], ["O", "8f", 0.0195, 0.227, 0.9318], ["O", "8f", 0.0927, 0.0133, 0.3052], ["O", "8f", 0.1297, 0.3748, 0.2653], ["O", "8f", 0.1913, 0.2715, 0.6112], ["O", "8f", 0.2052, 0.3993, 0.0183]], "relaxed_in": "r²SCAN", "starting_structure": "a measured one from the Crystallography Open Database"}, "values": {"bulk_modulus_GPa": 35.0, "shear_modulus_GPa": 22.1, "young_modulus_GPa": 54.8, "poisson_ratio": 0.24, "elastically_stable": true, "elastic_constants_GPa": {"C11": 54.0, "C12": 19.4, "C13": 23.4, "C22": 53.0, "C23": 13.2, "C33": 111, "C44": 31.7, "C55": 25.5, "C66": 14.0, "C15": 2.5, "C25": -7.2, "C35": 8.8, "C46": -8.8}, "density_g_per_cm3": 6.0, "hydrostatic_bulk_modulus_GPa": 33.4, "bulk_modulus_bounds_GPa": [33.4, 36.7], "shear_modulus_bounds_GPa": [19.1, 25.0], "universal_anisotropy_index": 1.6, "bulk_over_shear_modulus": 1.59, "young_moduli_along_x_y_z_GPa": [43.2, 42.9, 97.4], "linear_compressibilities_along_x_y_z_per_TPa": [11.5, 13.6, 4.89], "longitudinal_sound_speed_km_per_s": 3.28, "transverse_sound_speed_km_per_s": 1.92, "mean_sound_speed_km_per_s": 2.13, "debye_temperature_K": 257, "minimum_lattice_thermal_conductivity_W_per_m_K": 0.65}, "ground_state": {"method": "r²SCAN", "program": "dft", "energy_above_hull_meV_per_atom": 0, "magnetic_order": "none"}, "notes_on_the_results": {"notes": ["The remaining notes are on the crystal's structure and ground state.", "The ground state's band edges weren't searched for again with spin–orbit coupling, so its gap with that may be too wide.", "Without spin–orbit coupling, a wide gap in r²SCAN of an oxide of Bi is typically within about 10% of the measured edge of absorption."]}, "run_times": {"this_property": ["r²SCAN relaxation in a fixed cell for the elastic constants, 9 runs (30 atoms, 48 k-points): from 25 s (3 steps) to 2.8 min (12 steps) on 16 vCPUs (AMD EPYC), summing to 14 min."]}}